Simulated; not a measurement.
{"formula": "Ca3Cu2Zn2P4", "space_group": "P-3m1", "property": "orbital make-up of the electronic states", "method": {"name": "r²SCAN, with Löwdin's projections of the states", "program": "our DFT code", "known_error": "In our tests on 61 crystals, our DFT code and VASP agreed within 0.05 eV on a centre and 1 point on a share nine times in ten, but another choice of orbitals often changes a share by 10 to 60% of itself, and typically moves a centre by 0.1 eV, or by 0.3 for an early metal's d and 0.7 for a metal's p."}, "notes": ["Our DFT code projects the states on free atoms' orbitals, made orthogonal by Löwdin's method, and our own script averages over energy, so counts and shares are approximate.", "A shell's centre is the mean energy of the middle 80% of its filled states, over all its element's atoms, and its marks are the means around their 10% and 90% points. Its count includes its share of the bonds, so a formally empty shell has one too.", "In our tests against measurement (in arXiv:1505.05245 and arXiv:2007.11150), r²SCAN put the d states of Zn and Cd 1.6 to 3.2 eV too high.", "Energies are from the valence-band top, and states are counted down to −12 eV, or −17 for Zn 3d and P 3p. A shell may have gaps between its marks, so its centre is a mean and needn't be a level. Weight in a distant band can pull a mark far out, and the centre too.", "The shares of the highest filled and the lowest empty state are means over any states that are degenerate with them. Those within 0.3 eV can differ, since a flatter band nearby can outweigh that state.", "The rest of the states lies in shells that aren't named, such as most elements' outer s, or in no orbital, as between the atoms. Most metals' empty p shells aren't projected on, so their neighbours' counts and shares take in part of that weight.", "The empty d shell of Ca is projected on for the shares, and not for the counts.", "The d shell of Ca is wide enough to take in part of the neighbours' states, so its weight in the filled states can be too high."], "caution": "The crystal's structure or ground state is in some doubt; see the notes after the results.", "values": {"filled_shells": {"Cu 3d": {"electrons_per_atom": 9.8, "centre_eV": -3.73, "lower_mark_eV": -4.8, "upper_mark_eV": -2.4}, "Zn 3d": {"electrons_per_atom": 10.0, "centre_eV": -8.25, "lower_mark_eV": -8.5, "upper_mark_eV": -7.8}, "P 3p": {"electrons_per_atom": 4.8, "centre_eV": -3.68, "lower_mark_eV": -6.1, "upper_mark_eV": -1.7}}, "shares_within_0.3_eV_of_the_valence_band_top_percent": {"P 3p": 59, "Cu 3d": 25, "Ca 3d": 9, "the rest": 7}, "shares_within_0.3_eV_of_the_conduction_band_bottom_percent": {"Ca 3d": 61, "P 3p": 4, "Cu 3d": 1, "the rest": 33}, "shares_of_the_highest_filled_state_percent": {"P 3p": 64, "Cu 3d": 24, "Ca 3d": 6, "the rest": 6}, "shares_of_the_lowest_empty_state_percent": {"Ca 3d": 62, "P 3p": 2, "the rest": 35}}, "structure": {"cell": {"a": 4.014, "c": 14.676}, "sites": [["Ca", "1a", 0, 0, 0], ["Ca", "2c", 0, 0, 0.268], ["Cu", "2d", "1/3", "2/3", 0.1352], ["Zn", "2d", "1/3", "2/3", 0.5621], ["P", "2d", "1/3", "2/3", 0.3904], ["P", "2d", "1/3", "2/3", 0.8658]], "relaxed_in": "r²SCAN", "starting_structure": "a measured one from the Crystallography Open Database"}, "ground_state": {"method": "r²SCAN", "program": "our DFT code", "energy_above_hull_meV_per_atom": 0, "magnetic_order": "none"}, "notes_on_the_results": {"notes": ["The remaining notes are on the crystal's structure and ground state.", "In r²SCAN, a gap as narrow as this crystal's is often half the real one, or less."]}, "run_times": {"this_property": ["Our DFT code, r²SCAN single point with density of states, 2 runs (11 atoms, 243 k-points, 1,024-point k-mesh for the density of states): 13 to 15 s each on 16 vCPUs.", "Of these, the runs added for the analysis of the shells used 4.0 vCPU-minutes.", "Of these, the runs added for the analysis of the band edges used 3.5 vCPU-minutes."]}}